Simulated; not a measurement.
{"formula": "Hf3GeO8", "space_group": "P-43m", "property": "Pockels effect", "method": {"name": "r²SCAN perturbation theory for χ⁽²⁾, the Raman tensors, the Born charges and the vibrations at Γ, in a clamped cell at 0 K and at low optical frequency", "program": "The DFT code, with our own scripts for combining those by Veithen, Gonze and Ghosez's formula", "known_error": "In our tests on ten bulk crystals with gaps over 1.5 eV in r²SCAN, a main entry was typically 16% from the measured one and 0.6 to 1.3 times it, but three or four times off against films of AlN and GaN, and other entries were rougher."}, "notes": ["r is in Voigt's notation, with x, y and z along a, b and c. Symmetry gives the entries that aren't listed, and all change sign in the inverted crystal.", "Each largest value is over all polarisations of the light and directions of the field. The field's sense, which isn't given, is the one that makes r positive, and its parts' signs follow that.", "A field E changes the refractive index n by −n³rE/2.", "A direction in square brackets is a lattice vector's.", "The values leave out spin–orbit coupling.", "The remaining notes are on the crystal's structure and ground state.", "The gap in r²SCAN is typically 20 to 30% too narrow, by our tests."], "structure": {"cell": {"a": 5.036}, "sites": [["Hf", "3c", 0, 0.5, 0.5], ["Ge", "1a", 0, 0, 0], ["O", "4e", 0.2043, 0.2043, 0.2043], ["O", "4e", 0.6997, 0.6997, 0.6997]], "relaxed_in": "r²SCAN", "starting_structure": "a calculated one from the Alexandria database"}, "values": {"largest_r_pm_per_V": 1.74, "largest_n3r_pm_per_V": 17.1, "largest_n3r_over_the_permittivity_along_the_field_pm_per_V": 0.87, "of_the_largest_r": {"light_polarised": "along [111]", "field": "along [111]", "electrons_part_pm_per_V": 0.61, "ions_part_pm_per_V": 1.13, "clamped_permittivity_along_the_field": 19.7, "vibrations_that_give_most": [{"frequency_cm-1": 540, "part_pm_per_V": 1.04, "kinetic_energy": "95% on O"}, {"frequency_cm-1": 258, "part_pm_per_V": -0.42, "kinetic_energy": "63% on Hf, 23% on O and 14% on Ge"}, {"frequency_cm-1": 229, "part_pm_per_V": 0.27, "kinetic_energy": "77% on O and 22% on Ge"}]}, "r_pm_per_V": {"r41": 1.51}, "electrons_parts_pm_per_V": {"r41": 0.53}, "ions_parts_pm_per_V": {"r41": 0.98}, "refractive_index": 2.14}, "ground_state": {"method": "r²SCAN", "program": "dft", "energy_above_hull_meV_per_atom": 13, "magnetic_order": "none"}, "notes_on_the_results": {"notes": ["The electrons' response keeps r²SCAN's own gap, which is about 4.9 eV on its k-mesh, though a mesh can miss the band edges. The cell is clamped, as above its acoustic resonances, so the part that a piezoelectric strain adds is left out.", "The product n³r is largest for about the same light and field as r.", "The ratio of n³r to the clamped permittivity along the field is largest for about the same light and field as r."]}, "run_times": {"this_property": ["r²SCAN DFPT Raman tensors and χ⁽²⁾ with their ground state (12 atoms, 3×3×3 k-mesh, 4×4×4 k-mesh for the density and further k-points of its own for the field's response): 18 s on 16 vCPUs (AMD EPYC).", "r²SCAN DFPT Γ-point phonons, permittivity and Born charges with their ground state (12 atoms, 5×5×5 k-mesh, further k-points of its own for the field's response): 22 s on 16 vCPUs (AMD EPYC).", "Together these used 11 vCPU-minutes."]}}